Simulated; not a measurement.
{"formula": "Y5CoRh4", "space_group": "P4/mmm", "property": "orbital make-up of the electronic states", "method": {"name": "r²SCAN, with Löwdin's projections of the states", "program": "our DFT code", "known_error": "In our tests on 61 crystals, our DFT code and VASP agreed within 0.05 eV on a centre and 1 point on a share nine times in ten, but another choice of orbitals often changes a share by 10 to 60% of itself, and typically moves a centre by 0.1 eV, or by 0.3 for an early metal's d and 0.7 for a metal's p."}, "notes": ["Our DFT code projects the states on free atoms' orbitals, made orthogonal by Löwdin's method, and our own script averages over energy, so counts and shares are approximate.", "A shell's centre is the mean energy of the middle 80% of its filled states, over all its element's atoms, and its marks are the means around their 10% and 90% points. Its count includes its share of the bonds, so a formally empty shell has one too.", "Energies are from the Fermi level, and states are counted down to −12 eV, or −17 for Y 4d. A shell may have gaps between its marks, so its centre is a mean and needn't be a level. Weight in a distant band can pull a mark far out, and the centre too.", "Densities of states are of both spins, and are converged to about 5%, except beside narrow peaks and in dips. Those at the Fermi level are averaged over about 0.1 eV, so beside a steep edge they take in its tail.", "The rest of the states lies in shells that aren't named, such as most elements' outer s, or in no orbital, as between the atoms. Most metals' empty p shells aren't projected on, so their neighbours' counts and shares take in part of that weight.", "The d shell of Y is wide enough to take in part of the neighbours' states, so its weight in the filled states and at the Fermi level can be too high.", "The remaining notes are on the crystal's structure and ground state.", "r²SCAN puts the magnetic metals Cr, Fe and Co too low in energy beside many of their compounds, so one that has been made can seem unstable, most of all where that element is among its competing phases.", "r²SCAN can give a metal moments that are too large, or that the real one lacks, and can choose the wrong order."], "values": {"filled_shells": {"Y 4d": {"electrons_per_atom": 2.0, "centre_eV": -2.34, "lower_mark_eV": -3.7, "upper_mark_eV": -0.7}, "Co 3d": {"electrons_per_atom": 7.8, "centre_eV": -1.8, "lower_mark_eV": -3.0, "upper_mark_eV": -0.9}, "Rh 4d": {"electrons_per_atom": 8.4, "centre_eV": -2.43, "lower_mark_eV": -3.4, "upper_mark_eV": -1.4}}, "states_at_the_fermi_level_per_eV_per_atom": 0.37, "mean_states_per_eV_per_atom_in_ranges_from_the_fermi_level": {"−1.5 to 0 eV": 0.7, "−0.3 to 0 eV": 0.36, "0 to 0.3 eV": 0.39, "0 to 1.5 eV": 0.6}, "shares_at_the_fermi_level_percent": {"Y 4d": 40, "Rh 4d": 33, "Co 3d": 5, "the rest": 22}, "states_at_the_fermi_level_per_eV_per_atom_of_its_element": {"Y 4d": 0.3, "Co 3d": 0.17, "Rh 4d": 0.3}}, "structure": {"cell": {"a": 3.409, "c": 17.108}, "sites": [["Y", "1a", 0, 0, 0], ["Y", "2g", 0, 0, 0.2008], ["Y", "2g", 0, 0, 0.401], ["Co", "1d", 0.5, 0.5, 0.5], ["Rh", "2h", 0.5, 0.5, 0.1004], ["Rh", "2h", 0.5, 0.5, 0.3]], "relaxed_in": "r²SCAN", "starting_structure": "a calculated one from the Alexandria database"}, "ground_state": {"method": "r²SCAN", "program": "our DFT code", "energy_above_hull_meV_per_atom": 17, "magnetic_order": "ferromagnetic"}, "notes_on_the_results": {"notes": ["Within 1.5 eV of the Fermi level the density of states, per eV and atom and averaged over about 0.1 eV, is highest (1.20) at −1.05 eV. Within 1.5 eV of the Fermi level it is lowest (0.33) at +0.05 eV."]}, "run_times": {"this_property": ["Our DFT code, r²SCAN single point with density of states (10 atoms, 300 k-points, 1,444-point k-mesh for the density of states, spin-polarised): 45 s on 16 vCPUs (AMD EPYC)."]}}